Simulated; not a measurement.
{"formula": "Tl2RhF6", "space_group": "P-3m1", "property": "band gap", "method": {"name": "HSE06, without phonons or spin–orbit coupling", "program": "dft", "known_error": "In our one test on a magnet of a 4d or 5d metal HSE06's gap was about 2 eV wider than the measured one, and in 44 magnetic insulators of 3d metals it missed by 0.7 eV on average."}, "notes": ["Whether the gap is direct is judged in the zone of the magnetic cell, which is twice as large as the crystal's primitive cell and folds its bands.", "Spin–orbit coupling, which is left out, may narrow this gap.", "In our tests on 202 insulators with thallium, it took 0.15 eV off the gap in the median, and up to 1.0.", "HSE06 with spin–orbit coupling isn't set up here for magnets.", "An atomic sphere holds only a third to three quarters of a 4d or 5d ion's spin.", "The remaining notes are on the crystal's structure and ground state.", "The magnetic orders were compared without spin–orbit coupling, which is strong on Rh, and can change which is lowest.", "r²SCAN can choose the wrong magnetic order, or give one to a crystal that really has none."], "caution": "Some of these results are doubtful; see the notes after them.", "values": {"band_gap_eV": 1.77, "gap_type": "indirect", "least_direct_gap_eV": 1.84, "band_gap_with_spin_orbit_eV": null, "sizes_of_the_largest_moments_within_atomic_spheres_μB": {"Rh": 0.63}}, "structure": {"cell": {"a": 5.925, "c": 4.761}, "sites": [["Tl", "2d", "1/3", "2/3", 0.295], ["Rh", "1a", 0, 0, 0], ["F", "6i", 0.1563, 0.8437, 0.7765]], "relaxed_in": "r²SCAN", "starting_structure": "a calculated one from the Open Quantum Materials Database"}, "ground_state": {"method": "r²SCAN", "program": "dft", "energy_above_hull_meV_per_atom": 10, "band_gap_eV": 0.32, "band_gap_with_spin_orbit_eV": 0.0, "magnetic_order": "antiferromagnetic"}, "notes_on_the_results": {"notes": ["HSE06's state is the lower of two that were found with the d or f orbitals filled differently, by 50 meV per atom."]}, "run_times": {"this_property": ["HSE06 single point with band energies (18 atoms, 36 k-points, bands at 3 k-points, spin-polarised): 3.6 min on 16 vCPUs (Intel Xeon).", "PBEsol+U single point, 2 runs (18 atoms, 18 k-points, spin-polarised): 7 to 8 s each on 4 vCPUs (Intel Xeon).", "PBEsol+U search for the lowest filling of the orbitals (18 atoms, 18 k-points, spin-polarised, light settings): 1.9 min on 4 vCPUs (Intel Xeon).", "HSE06 single point with band energies (18 atoms, 36 k-points, bands at 3 k-points, spin-polarised): 88 s on 16 vCPUs (Intel Xeon).", "Together these used 89 vCPU-minutes."]}}